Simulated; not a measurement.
{"formula": "CaY2Pt3", "space_group": "P4/mmm", "property": "plasma frequency and Fermi velocity", "method": {"name": "r²SCAN", "program": "The DFT code and BoltzTraP2 26.3.1", "known_error": "In our tests on 28 metals, its plasma frequencies missed the measured ones by 13% in the median and were mostly too high, most of all in the magnets Fe and FeSn, at 1.7 and 2.6 times the measured."}, "notes": ["BoltzTraP2 interpolated the bands from 164 irreducible k-points. The sums over the Fermi surface are at 300 K, without spin–orbit coupling. The plasma frequency is Drude's, unscreened. All electrons are taken to have one mean free path λ, which isn't calculated. Correlations that make electrons heavier are left out."], "structure": {"cell": {"a": 3.477, "c": 10.513}, "sites": [["Ca", "1a", 0, 0, 0], ["Y", "2g", 0, 0, 0.3325], ["Pt", "1d", 0.5, 0.5, 0.5], ["Pt", "2h", 0.5, 0.5, 0.1813]], "relaxed_in": "r²SCAN", "starting_structure": "a calculated one from the Alexandria database"}, "values": {"plasma_frequency_eV": 6.16, "rms_fermi_velocity_1e5_m_per_s": 8.18, "resistivity_times_mean_free_path_1e-16_ohm_m2": 11.1, "lowest_plasma_frequency_eV": 6.14, "highest_plasma_frequency_eV": 6.19, "resistivity_times_mean_free_path_along_best_axis_1e-16_ohm_m2": 10.8, "resistivity_times_mean_free_path_along_worst_axis_1e-16_ohm_m2": 11.7}, "ground_state": {"method": "r²SCAN", "program": "dft", "energy_above_hull_meV_per_atom": 39, "magnetic_order": "none"}, "notes_on_the_results": {"notes": ["The plasma frequency is 6.14 eV in the ab plane and 6.19 along c, with a root mean square of 6.16. On their own k-mesh, these sums have 0.46 states per eV and atom at the Fermi level.", "The resistivity times λ is 10.8 × 10⁻¹⁶ Ω m² in the ab plane and 11.7 along c, with a harmonic mean of 11.1."]}, "run_times": {"this_property": ["r²SCAN single point with band energies, 2 runs (6 atoms, 384 k-points): 12 s (bands at 164 k-points) and 13 s (bands at 72 k-points) on 4 vCPUs (AMD EPYC).", "r²SCAN single point with band energies (6 atoms, 384 k-points, bands at 320 k-points): 10 s on 16 vCPUs (AMD EPYC).", "BoltzTraP2, band interpolation and Boltzmann transport, 2 runs (6 atoms, 4 bands): 10 s (164 irreducible k-points) and 11 s (72 irreducible k-points) on 4 vCPUs (AMD EPYC).", "Together these used 5.7 vCPU-minutes."]}}